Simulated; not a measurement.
{"film": "hydrogenated amorphous silicon, with 10% H", "gas": "H₂", "method": "Plane-wave PAW DFT in VASP 6.6.1, at Γ, in fixed periodic cells with one neutral molecule or atom of the gas. The learned potential PET-MAD-S 1.6, with D3, proposed the sites and paths, and chose the optimiser's steps. Any structure here was then relaxed on r²SCAN+rVV10's own forces, with a cutoff of 400 eV and VASP's standard PAW datasets for most non-metals. Those settings also gave the vibrations, and leave multiple bonds such as N₂'s about 1% too long. Energies are single points at those structures, with more accurate datasets and a cutoff of 600 eV, in r²SCAN+rVV10, rev-vdW-DF2, PBE0-D3(BJ) and r²SCAN. The last lacks long-range dispersion, and any of them may prefer another site or path than the first's. Spin is assumed to be absent. Energies have no zero-point or thermal term, unless they say so.", "cells": "The film is modelled by 6 periodic cells, with no surface, which were chosen from 20 for a low energy, a wide gap and few dangling bonds. First learned NEP potentials quenched them from the melt at a median of about 20 K/ps and a chosen density, with springs against gas molecules, and the learned PET-MAD-S 1.6 annealed those. r²SCAN, in an earlier build of our DFT code, then aged each by keeping whichever of over 100 local disturbances lowered it, and r²SCAN+rVV10 relaxed it to zero stress. This case tried 5 of them, with their atoms relaxed again in VASP.", "check_against_measurements": "This case has no verdict of its own. r²SCAN+rVV10's medians, with zero-point energy, were compared with measurements by marks that were set beforehand. Plain, melt-quenched amorphous SiO₂ passes, against silica glass. For He, Ne, H₂, O₂, Ar and N₂ the barriers to diffusion are off by 0.11 eV (14%) on average, and the permeabilities, at 200 to 1,000 °C, by a factor of 5. With Kr too, the permeabilities' activation energies are off by 0.16 eV (19%). Ar's barriers are too high, and O₂'s and N₂'s too low. SiO₂ of ordinary density that was built by bond switching is too open: its permeabilities are about 30 times too high, and their activation energies just miss their mark of 25%. A looser set of four barriers to diffusion, whose real films may differ from these cells, is off by 44%, and misses its mark of 35%. He's in amorphous ZrSiO₄ is within 1%, and water's is too low by under 10% in SiO₂ and by about a quarter in porous SiCOH, but H₂'s in hydrogenated carbon is six times too high. Against membranes that probably have pores or defects, with no mark, the activation energies of He and H₂ in SiC:H are six to eight times too high, and in the most methylated SiCOH, He's is about 20% too high and CO₂'s a third of the measured one. So a deposited film may pass a gas far more easily than these cells do.", "known_errors": "These are of the barrier to permeation in r²SCAN+rVV10, with percentages of the values' mean size. A case's cells scatter by 0.42 eV (37%) on average, as a standard deviation, so a median of five is itself rough. In cells of 22 films, nearly all of light elements, eight k-points or single points in a second code (our DFT code) each moved it by under 0.01 eV (under 1%) on average. Relaxing at the final settings moved it by 0.02 eV (1%), mostly through one cell that fell by a fifth. In the learned potential, eight copies of the cell with one molecule lowered it by 0.04 eV (3%) on average, and by up to 0.12 eV, in the 20 that converged. A harder search from another seed gave the same value, to 0.03 eV, in 24 of 28 cells, a lower one in two, a higher one in one, and no path in one. ", "film_alone": {"atoms_in_a_cell": {"H": 12, "Si": 108}, "density_g_per_cm3": 2.16, "median_gap_at_Γ_eV": {"r²SCAN+rVV10": 1.17, "rev-vdW-DF2": 1.01, "PBE0-D3(BJ)": 2.23, "r²SCAN": 1.18}}, "definitions": "A cell's path is the lowest that was found on which the gas can go on without end, in any one direction, through the periodic film. A window is a narrow place between two voids, and a top is a maximum of the energy along a path. The barrier to permeation is the highest top's energy minus the free gas's, and is negative where the whole path lies below that. The barrier to diffusion is that top's energy minus the cell's lowest site's, for a gas that has come to equilibrium among the sites. The gas has to stay whole, with no new covalent bond, though it may bind to a metal's ion, and H₂O, NH₃, HF and H₂ to any cation. Nothing here includes pinholes, cracks, grain boundaries, pores wider than a cell or transport after a reaction, any of which can carry far more in a real film. The potential searched the windows, dropping any hop in which the gas reacts, and it alone shows that a path joins up. DFT converged those of its tops that could be the highest, and their rivals, and then relaxed to both sides of the highest. A ring is a loop of the film's bonds at that top. The gas is followed in straight lines from the top to the minima on both sides, and may cross the smallest ring well before or after the top, which counts only if that ring is still whole. A larger ring is also named if one was found around the gas at the top. A top's lowest vibration is taken for the one along the path, and is left out. The gas's vibrations are harmonic, with the film held. One whose force constant is negative or under 0.05 eV/Å² is listed as soft, and is raised to that wherever it's used. The film's strain energy is that of its atoms as they stand, with the gas taken away, minus the relaxed film's. Two of the film's atoms count as bonded up to 0.33 Å beyond their covalent radii's sum, but not a metal to a metal, Si or Ge, nor two cations that only share an edge. A bond is listed as broken or made only if their distance also changes by more than 0.5 Å.", "cells_with_a_value": 5, "doubts": ["Some of these results are doubtful; see the notes after them."], "median_barrier_to_permeation_eV": {"r²SCAN+rVV10": 1.41, "rev-vdW-DF2": 1.29, "PBE0-D3(BJ)": 1.28, "r²SCAN": 1.51}, "methods_with_dispersion_agree_on_that": {"on_the_sign": true, "spread_eV": 0.13, "as_a_percent_of_r²SCAN+rVV10's": 9}, "median_barrier_to_diffusion_eV": {"r²SCAN+rVV10": 1.25, "rev-vdW-DF2": 1.14, "PBE0-D3(BJ)": 1.04, "r²SCAN": 1.25}, "r²SCAN+rVV10's_medians_with_the_gas's_zero-point_energy_eV": {"permeation": 1.49, "diffusion": 1.27}, "rough_permeability": {"about": "By transition-state theory at each cell's highest top alone: (kT/h) × (q_top/q_gas) × exp(−E/kT) × L²/(3V) ÷ RT. E is the barrier to permeation with no zero-point energy, L the path's repeat and V the cell's volume. q_top is the partition function of the gas's vibrations there, less the lowest, and q_gas the free ideal gas's in a unit volume, both from the bottoms of their wells. Every method takes r²SCAN+rVV10's vibrations. For a dilute gas, the flux through a film is this times the difference in pressure, divided by the thickness. It leaves out other paths and tops, tunnelling, the film's own motion and any change in the film on heating. It's therefore uncertain by a power of ten at best, and by many where the barrier is high, the film is cold or the cells differ.", "median_log10_of_mol_per_m_s_Pa": {"25 °C": {"r²SCAN+rVV10": -37.6, "rev-vdW-DF2": -35.6, "PBE0-D3(BJ)": -35.4, "r²SCAN": -39.2}, "200 °C": {"r²SCAN+rVV10": -28.4, "rev-vdW-DF2": -27.1, "PBE0-D3(BJ)": -27.0, "r²SCAN": -29.5}, "400 °C": {"r²SCAN+rVV10": -23.7, "rev-vdW-DF2": -22.8, "PBE0-D3(BJ)": -22.8, "r²SCAN": -24.5}}, "r²SCAN+rVV10's_in_each_cell": {"25 °C": [-41.4, -32.0, -39.8, -28.5, -37.6], "200 °C": [-31.0, -25.0, -30.0, -22.6, -28.4], "400 °C": [-25.7, -21.5, -25.0, -19.6, -23.7]}}, "by_cell": {"cell 1": {"search": "The potential tried 74 windows and relaxed 60 hops among 51 sites, in 38,987 force calls. The path repeats after 18.9 Å. DFT was run at 5 of its 7 tops, and at 7 of rival paths.", "highest_top": {"energy_above_the_free_gas_eV": {"r²SCAN+rVV10": 1.6, "rev-vdW-DF2": 1.54, "PBE0-D3(BJ)": 1.41, "r²SCAN": 1.68}, "r²SCAN+rVV10": {"it_is": "a converged saddle", "zero-point_energy_above_the_free_gas's_eV": 0.11, "gas's_wavenumbers_per_cm": [330, 630, 700, 980, 3570], "gas's_bonds_Å": [0.781], "nearest_contacts_Å": "H···Si 1.94, H···Si 2.04, H···Si 2.27, H···Si 2.47, H···H 2.49, H···Si 2.53", "gas's_Bader_charge": -0.17, "from_its_centre_to_the_untouched_film's_nearest_atom_Å": 1.97, "film's_largest_move_Å": "Si 0.17", "film's_strain_energy_eV": 0.2, "film's_bonds_changed": "none", "gas's_atoms_from_its_centre_Å": "H -0.36 -0.07 -0.14; H 0.36 0.07 0.14", "film's_atoms_within_4_Å_of_that_centre": "Si 1.14 -1.46 1.04; Si -1.57 1.48 -0.70; Si -0.65 0.04 -2.39; H 0.12 -2.43 0.51; Si -2.12 0.72 1.50; Si 2.40 -0.82 -0.91; Si 0.60 2.46 -0.98; Si -0.22 -0.39 2.70; Si 1.55 0.83 -2.28; Si 1.76 2.84 1.00; Si -0.21 -2.12 -3.08"}}, "barrier_to_diffusion_eV": {"r²SCAN+rVV10": 1.67, "rev-vdW-DF2": 1.61, "PBE0-D3(BJ)": 1.54, "r²SCAN": 1.65}, "the_step_across_that_top_in_r²SCAN+rVV10": {"gas's_move_Å": 5.5, "film's_largest_move_Å": 0.4, "smallest_ring_found_that_the_gas_passes_through": "Si₇", "top_above_the_minima_on_its_two_sides,_at_the_relaxations'_settings_eV": [1.67, 0.44]}}, "cell 2": {"search": "The potential tried 71 windows and relaxed 42 hops among 41 sites, in 26,881 force calls. The path repeats after 13.0 Å. DFT was run at 2 of its 6 tops, and at 1 of rival paths.", "highest_top": {"energy_above_the_free_gas_eV": {"r²SCAN+rVV10": 1.03, "rev-vdW-DF2": 1.02, "PBE0-D3(BJ)": 0.85, "r²SCAN": 1.11}, "r²SCAN+rVV10": {"it_is": "a converged saddle", "zero-point_energy_above_the_free_gas's_eV": 0.12, "gas's_wavenumbers_per_cm": [200, 390, 610, 800, 4310], "gas's_bonds_Å": [0.744], "nearest_contacts_Å": "H···H 1.70, H···H 1.85, H···H 2.07, H···H 2.12, H···H 2.47, H···Si 2.48", "gas's_Bader_charge": -0.05, "from_its_centre_to_the_untouched_film's_nearest_atom_Å": 1.46, "film's_largest_move_Å": "H 0.47", "film's_strain_energy_eV": 0.32, "film's_bonds_changed": "none", "gas's_atoms_from_its_centre_Å": "H 0.13 -0.25 0.24; H -0.13 0.25 -0.24", "film's_atoms_within_4_Å_of_that_centre": "H -1.75 0.79 -0.19; H 1.63 -0.41 1.32; H 1.07 1.84 0.46; H 1.65 -1.31 -0.69; Si 0.56 -2.04 -1.40; Si 2.01 1.02 1.27; H -1.19 2.10 1.00; Si -1.52 -2.20 -0.11; Si -2.67 -0.18 -0.82; Si -0.55 -1.05 -3.23; H 1.55 -2.70 1.76; Si -1.85 2.06 2.33; Si -2.18 -1.93 2.17; Si -2.18 0.70 -2.95; H 0.48 -1.06 3.55; H 0.70 3.70 1.31"}}, "barrier_to_diffusion_eV": {"r²SCAN+rVV10": 1.02, "rev-vdW-DF2": 1.03, "PBE0-D3(BJ)": 0.94, "r²SCAN": 0.99}, "the_step_across_that_top_in_r²SCAN+rVV10": {"gas's_move_Å": 3.2, "film's_largest_move_Å": 0.9, "smallest_ring_found_that_the_gas_passes_through": "Si₁₂", "top_above_the_minima_on_its_two_sides,_at_the_relaxations'_settings_eV": [0.6, 0.59]}}, "cell 3": {"search": "The potential tried 74 windows and relaxed 58 hops among 47 sites, in 38,696 force calls. The path repeats after 13.2 Å. DFT was run at 2 of its 6 tops, and at 7 of rival paths.", "highest_top": {"energy_above_the_free_gas_eV": {"r²SCAN+rVV10": 1.5, "rev-vdW-DF2": 1.44, "PBE0-D3(BJ)": 1.33, "r²SCAN": 1.58}, "r²SCAN+rVV10": {"it_is": "a converged saddle", "zero-point_energy_above_the_free_gas's_eV": 0.11, "gas's_wavenumbers_per_cm": [280, 350, 640, 880, 3940], "gas's_bonds_Å": [0.759], "nearest_contacts_Å": "H···H 1.62, H···Si 2.25, H···Si 2.29, H···Si 2.30, H···Si 2.36, H···Si 2.41", "gas's_Bader_charge": -0.11, "from_its_centre_to_the_untouched_film's_nearest_atom_Å": 1.19, "film's_largest_move_Å": "H 0.74", "film's_strain_energy_eV": 0.41, "film's_bonds_changed": "none", "gas's_atoms_from_its_centre_Å": "H 0.23 0.24 -0.18; H -0.23 -0.24 0.18", "film's_atoms_within_4_Å_of_that_centre": "H 1.75 0.78 -0.03; Si -0.32 -0.20 2.43; Si 2.39 -0.56 -0.24; Si -1.00 0.80 -2.17; Si -2.02 -1.06 -1.14; Si -2.23 -0.68 1.20; Si 1.63 -1.50 1.88; Si 0.36 2.56 -1.55; Si 0.17 2.10 2.39; H 1.83 2.32 -1.58; Si -0.35 3.32 0.51; Si 2.06 -1.18 -2.60; Si -0.72 -3.05 -1.81; H -0.65 -2.26 -3.09; Si 0.24 -0.13 -3.88"}}, "barrier_to_diffusion_eV": {"r²SCAN+rVV10": 1.63, "rev-vdW-DF2": 1.61, "PBE0-D3(BJ)": 1.49, "r²SCAN": 1.62}, "the_step_across_that_top_in_r²SCAN+rVV10": {"gas's_move_Å": 7.2, "film's_largest_move_Å": 0.1, "smallest_ring_found_that_the_gas_passes_through": "Si₇", "larger_ring_found_around_the_gas_at_the_top": "Si₈", "top_above_the_minima_on_its_two_sides,_at_the_relaxations'_settings_eV": [0.3, 1.63]}}, "cell 4": {"search": "The potential tried 72 windows and relaxed 21 hops among 36 sites, in 15,510 force calls. The path repeats after 13.6 Å. DFT was run at 1 of its 4 tops, and at 1 of rival paths.", "highest_top": {"energy_above_the_free_gas_eV": {"r²SCAN+rVV10": 0.87, "rev-vdW-DF2": 0.84, "PBE0-D3(BJ)": 0.71, "r²SCAN": 0.95}, "r²SCAN+rVV10": {"it_is": "a converged saddle", "zero-point_energy_above_the_free_gas's_eV": 0.09, "gas's_wavenumbers_per_cm": ["soft", 250, 470, 770, 4300], "gas's_bonds_Å": [0.744], "nearest_contacts_Å": "H···H 1.62, H···H 1.72, H···H 1.92, H···Si 2.41, H···Si 2.49, H···H 2.67", "gas's_Bader_charge": -0.05, "from_its_centre_to_the_untouched_film's_nearest_atom_Å": 1.4, "film's_largest_move_Å": "H 0.61", "film's_strain_energy_eV": 0.35, "film's_bonds_changed": "none", "gas's_atoms_from_its_centre_Å": "H -0.12 -0.28 0.21; H 0.12 0.28 -0.21", "film's_atoms_within_4_Å_of_that_centre": "H 1.25 -0.81 -1.30; H -0.88 -1.46 1.03; H 0.38 1.59 -1.30; Si -0.06 2.68 -0.39; Si -0.95 -1.01 2.44; H 0.83 -2.73 -0.27; Si 0.80 2.38 1.84; Si 1.71 -0.29 -2.61; Si -1.14 1.33 2.72; H -2.46 0.20 -2.21; Si -2.44 2.93 -0.40; Si 2.97 1.20 2.37"}}, "barrier_to_diffusion_eV": {"r²SCAN+rVV10": 0.87, "rev-vdW-DF2": 0.85, "PBE0-D3(BJ)": 0.78, "r²SCAN": 0.86}, "the_step_across_that_top_in_r²SCAN+rVV10": {"gas's_move_Å": 5.4, "film's_largest_move_Å": 0.1, "smallest_ring_found_that_the_gas_passes_through": "Si₁₂", "larger_ring_found_around_the_gas_at_the_top": "Si₁₃", "top_above_the_minima_on_its_two_sides,_at_the_relaxations'_settings_eV": [0.87, 0.86]}}, "cell 5": {"search": "The potential tried 74 windows and relaxed 45 hops among 56 sites, in 28,900 force calls. The path repeats after 13.1 Å. DFT was run at 3 of its 8 tops, and at 3 of rival paths.", "highest_top": {"energy_above_the_free_gas_eV": {"r²SCAN+rVV10": 1.41, "rev-vdW-DF2": 1.29, "PBE0-D3(BJ)": 1.28, "r²SCAN": 1.51}, "r²SCAN+rVV10": {"it_is": "a structure that was relaxed across the path, where the energy was still rising", "zero-point_energy_above_the_free_gas's_eV": 0.08, "gas's_wavenumbers_per_cm": ["soft", 340, 530, 870, 3830], "gas's_bonds_Å": [0.766], "nearest_contacts_Å": "H···Si 2.25, H···Si 2.26, H···Si 2.26, H···Si 2.28, H···Si 2.49, H···Si 2.66", "gas's_Bader_charge": -0.14, "from_its_centre_to_the_untouched_film's_nearest_atom_Å": 2.23, "film's_largest_move_Å": "H 0.40", "film's_strain_energy_eV": 0.3, "film's_bonds_changed": "none", "gas's_atoms_from_its_centre_Å": "H 0.01 0.19 0.33; H -0.01 -0.19 -0.33", "film's_atoms_within_4_Å_of_that_centre": "Si 0.26 2.35 -0.32; Si 1.60 -1.78 -0.63; Si -0.84 -2.24 -0.72; Si 0.49 1.69 1.95; Si -2.22 -0.41 -1.46; Si -1.01 1.49 -2.14; Si 0.67 -0.47 3.04; Si 3.25 -0.06 0.29; Si -1.41 -1.48 2.83; Si -2.71 0.40 2.39; Si -3.66 0.30 0.28; Si 2.35 2.53 -1.44; Si 2.87 1.67 1.90; Si -1.68 -3.22 1.30; H -0.96 -3.29 -1.79"}}, "barrier_to_diffusion_eV": {"r²SCAN+rVV10": 1.25, "rev-vdW-DF2": 1.14, "PBE0-D3(BJ)": 1.04, "r²SCAN": 1.25}, "the_step_across_that_top_in_r²SCAN+rVV10": {"gas's_move_Å": 0.0, "film's_largest_move_Å": 0.0}}}, "notes_on_the_results": {"doubts": ["The gas broke up or bonded to the film in r²SCAN+rVV10's runs at 1 of 47 sites and tops. Those runs are left out. Many starts force it into tight places, so that share isn't a likelihood. Such a reaction could hold it more tightly, or carry it through in another form. A path also has to go round any hop in which it reacts, which can make the barrier far higher.", "Across cell 5's highest top the gas's centre moves only 0.0 Å, so there it only turns or shifts, and a lower path may avoid that.", "At cell 5's highest top, no saddle was accepted, and the energy was still rising along the proposed direction, so that value could be too low or too high."]}, "run_times": ["r²SCAN+rVV10 relaxation and vibrations of the free gas, in VASP (2 atoms): 198 s on 16 vCPUs (AMD EPYC).", "single points in r²SCAN+rVV10, then rev-vdW-DF2, then r²SCAN, then PBE0-D3(BJ), in VASP, 16 runs (2 to 122 atoms): 162 to 3,192 s each on 16 vCPUs (AMD EPYC, Intel Xeon).", "r²SCAN+rVV10 relaxation of the film alone, in VASP, 6 runs (120 atoms): 241 to 416 s each on 16 vCPUs (AMD EPYC, Intel Xeon).", "the search for sites and paths with the learned potential PET-MAD-S 1.6, 5 runs (122 atoms): 2,631 to 8,826 s each on 16 vCPUs (AMD EPYC).", "r²SCAN+rVV10 relaxation of the gas at a site, in VASP, 15 runs (122 atoms): 186 to 773 s each on 16 vCPUs (AMD EPYC, Intel Xeon).", "r²SCAN+rVV10 search for the saddle at a top, in VASP, 32 runs (122 atoms): 338 to 2,385 s each on 16 vCPUs (AMD EPYC, Intel Xeon).", "r²SCAN+rVV10 relaxations from both sides of the highest top, in VASP, 5 runs (122 atoms): 1,162 to 2,992 s each on 16 vCPUs (AMD EPYC, Intel Xeon).", "single points in r²SCAN+rVV10, in VASP, 10 runs (120 atoms): 309 to 778 s each on 16 vCPUs (AMD EPYC, Intel Xeon).", "r²SCAN+rVV10 vibrations of the gas in the held film, in VASP, 10 runs (122 atoms): 713 to 1,314 s each on 16 vCPUs (AMD EPYC, Intel Xeon)."]}